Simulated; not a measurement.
{"formula": "FeTiTe3", "space_group": "P2_1/m", "property": "orbital make-up of the electronic states", "method": {"name": "r²SCAN+rVV10, with Löwdin's projections of the states", "program": "our DFT code", "known_error": "In our tests on 61 crystals, our DFT code and VASP agreed within 0.05 eV on a centre and 1 point on a share nine times in ten, but another choice of orbitals often changes a share by 10 to 60% of itself, and typically moves a centre by 0.1 eV, or by 0.3 for an early metal's d and 0.7 for a metal's p."}, "notes": ["Our DFT code projects the states on free atoms' orbitals, made orthogonal by Löwdin's method, and our own script averages over energy, so counts and shares are approximate.", "A shell's centre is the mean energy of the middle 80% of its filled states, over all its element's atoms, and its marks are the means around their 10% and 90% points. Its count includes its share of the bonds, so a formally empty shell has one too.", "Energies are from the valence-band top, and states are counted down to −12 eV, or −17 for Ti 3d, Te 5s and Te 5p. A shell may have gaps between its marks, so its centre is a mean and needn't be a level. Weight in a distant band can pull a mark far out, and the centre too.", "The shares of the highest filled and the lowest empty state are means over any states that are degenerate with them. Those within 0.3 eV can differ, since a flatter band nearby can outweigh that state.", "The rest of the states lies in shells that aren't named, such as most elements' outer s, or in no orbital, as between the atoms. Most metals' empty p shells aren't projected on, so their neighbours' counts and shares take in part of that weight.", "These states are calculated without spin–orbit coupling, which would split Te 5p.", "The remaining notes are on the crystal's structure and ground state.", "r²SCAN's large moments can open a gap in a chalcogenide or pnictide of Fe, Co or Ni that is really a metal, as FeSe is, though a real gap may also be over twice as wide.", "r²SCAN+rVV10 can choose the wrong magnetic order, or give one to a crystal that really has none."], "caution": "The crystal's structure or ground state is in some doubt; see the notes after the results.", "structure": {"cell": {"a": 7.353, "b": 3.84, "c": 10.499, "beta": 113.94}, "sites": [["Fe", "2e", 0.0283, 0.25, 0.4177], ["Ti", "2e", 0.9706, 0.25, 0.8405], ["Te", "2e", 0.2238, 0.25, 0.6859], ["Te", "2e", 0.2971, 0.25, 0.3245], ["Te", "2e", 0.7552, 0.25, 0.9997]], "relaxed_in": "r²SCAN+rVV10", "starting_structure": "a calculated one from the Alexandria database"}, "values": {"filled_shells": {"Fe 3d": {"electrons_per_atom": 6.6, "centre_eV": -3.35, "lower_mark_eV": -4.9, "upper_mark_eV": -1.0}, "Ti 3d": {"electrons_per_atom": 2.8, "centre_eV": -2.13, "lower_mark_eV": -5.4, "upper_mark_eV": -0.5}, "Te 5s": {"electrons_per_atom": 1.9, "centre_eV": -11.31, "lower_mark_eV": -12.2, "upper_mark_eV": -8.1}, "Te 5p": {"electrons_per_atom": 4.4, "centre_eV": -2.88, "lower_mark_eV": -4.9, "upper_mark_eV": -1.1}}, "shares_within_0.3_eV_of_the_valence_band_top_percent": {"Ti 3d": 48, "Fe 3d": 26, "Te 5p": 21, "Te 5s": 1, "the rest": 4}, "shares_within_0.3_eV_of_the_conduction_band_bottom_percent": {"Ti 3d": 54, "Fe 3d": 26, "Te 5p": 15, "Te 5s": 1, "the rest": 5}, "shares_of_the_highest_filled_state_percent": {"Te 5p": 53, "Ti 3d": 25, "Fe 3d": 18, "Te 5s": 1, "the rest": 4}, "shares_of_the_lowest_empty_state_percent": {"Ti 3d": 83, "Te 5p": 9, "Fe 3d": 2, "Te 5s": 1, "the rest": 5}}, "ground_state": {"method": "r²SCAN+rVV10", "program": "our DFT code", "energy_above_hull_meV_per_atom": 31, "magnetic_order": "antiferromagnetic"}, "notes_on_the_results": {"notes": ["The remaining notes are on the crystal's structure and ground state.", "In its magnetic order, a distortion strains the crystal by up to 2.1% and shifts atoms by up to 0.09 Å, which is averaged out in the structure that is given.", "The ground state's band edges weren't searched for again with spin–orbit coupling, so its gap with that may be too wide."]}, "run_times": {"this_property": ["Our DFT code, r²SCAN+rVV10 single point with density of states (20 atoms, 100 k-points, 384-point k-mesh for the density of states, spin-polarised): 9.5 min on 16 vCPUs (AMD EPYC)."]}}